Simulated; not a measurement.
{"material": "CoSi on AlP(001)", "family": "semiconductors under one contact", "design": {"semiconductor": "AlP", "face": "(001)", "contact": "CoSi"}, "name": "CoSi on AlP(001)", "semiconductor": "AlP", "semiconductor_face": "(001)", "contact": "CoSi", "contact_structure": "FeSi type", "contact_space_group": "P2_13", "spin": "none, so any magnetic order is left out", "terminating_element": null, "segregated_element": null, "method": "Periodic cells of alternating semiconductor and contact, each with two interfaces and its own orientation of the contact, which takes the strain. The learned potential PET-MAD chose each cell's endings and arrangement. Our DFT code then relaxed all but the semiconductor's middle in r²SCAN (PAW, 480 eV). A barrier joins r²SCAN's Fermi level to the bulk's HSE06 band edges through the electrostatic potential in that middle, with spin–orbit coupling in the valence edge. It and the interface energy are means of the cell's two interfaces. The interface energy is against the bulk semiconductor and the strained contact, whose strain energy is the learned potential's, at the chemical potentials given, which are in the middle of any range that is left free, and against the pure element for any added atoms. That with no reservoir has each cell at the potentials that favour it least, of those that the two crystals allow. A relaxation has settled once its forces are under 0.12 eV/Å and the next step promises under 0.03 eV, or once they are under 0.35 eV/Å and two steps have gained under 0.03 eV.", "check_against_measurements": {"summary": "The calculated electron barriers were compared with 84 published values, for cleanly laid metals and a few silicides on 16 semiconductors, and their difference between two semiconductors under one contact was 0.42 eV off (root mean square), or 0.38 eV without two partly finished cases. Diamond, SiC, GaN and ZnO were then set aside, as their barriers had been 0.6 to 1.2 eV off in separate checks of changing the contact, and on the other eleven it was 0.30 eV off, against 0.58 eV for predicting none, with barriers that were 0.16 eV too low on average, and nearly 0.4 eV on ZnS, ZnTe and CdTe. The difference between two contacts on one III–V crystal was worse than predicting none, and so was that between two nitrides or other such compounds on Si or Ge. On Ge, counting a later comparison, six of the seven contacts that were calculated under 0.35 eV measure 0.49 to 0.60. The ordered alloys, InAs, GaSb, AlSb, AlP, BP, BAs, BeTe, CdSe, the polar faces of CdS, compound contacts on any of these but Si and Ge, hole barriers, interface energies and the effect of changing the face are unchecked.", "properties": {"electron barrier": {"bar": "missed, with an error in a change of 0.42 eV, against a bar of 0.40 and 1.50 for predicting no change, once two partly finished cases are counted", "least_change_taken_as_resolved": "0.45 eV"}}, "failed": {"a barrier's change between two contacts on one III–V crystal": "an error in a change of 0.22 eV, against a bar of 0.40 and 0.17 for predicting no change", "a barrier's change between two nitrides or other such compounds on Si or Ge": "an error in a change of 0.36 eV, against a bar of 0.40 and 0.26 for predicting no change"}}, "notes": ["every interface is clean and at 0 K; the search lets the outer 3 to 4 Å of each crystal mix, which for a reactive metal can take up most or all of the contact, as that may be only 11 Å thick", "the search is short and can miss the lowest arrangement, and the barriers have no image lowering or band bending", "the k-mesh is shifted to leave out the zone's centre, so states at a band's very edge aren't sampled; a negative barrier means that the Fermi level lies in the band, and its size is rough", "VASP supplied the band edges' small steps from the k-mesh to the true extrema, and the spin–orbit shift"], "electron_barrier_eV": 0.71, "hole_barrier_eV": 1.55, "hse06_band_gap_eV": 2.26, "interface_energy_J_per_m2": 2.01, "interface_energy_with_no_reservoir_J_per_m2": 2.51, "values_are": "means over the cells", "cells_without_a_result": 0, "barrier_standard_error_eV": 0.1, "barrier_standard_error_is": "from the 0.14 eV by which such a contact's cells usually scatter", "chemical_potentials_against_the_elements_eV": {"Al": -0.75, "P": -0.75, "Co": -0.49, "Si": -0.49}, "cells": [{"contact_face": "(100)", "contact_strains_percent": [-1.3, -1.3], "area_angstrom2": 74.9, "formula": "Al45Co57P40Si55", "electron_barrier_eV": 0.7, "hole_barrier_eV": 1.56, "interface_energy_J_per_m2": 1.99, "rough_electron_barriers_at_the_semiconductors_upper_and_lower_faces_from_the_field_in_its_middle_eV": [0.61, 0.79], "k_mesh": [4, 4, 1], "largest_force_eV_per_angstrom": 0.065, "relaxation_settled": true, "thickest_mixed_layer_angstrom": 1.1, "contact_atoms": 112, "contact_atoms_over_3.6_angstrom_from_the_semiconductors": 79, "structure_from_the_learned_potential": {"lattice_angstrom": [[3.869, 7.738, 0.0], [-7.738, 3.869, 0.0], [3.919, 0.42, 39.267]], "species": ["Co", "Co", "Co", "Co", "Si", "Si", "Si", "Si", "Si", "Si", "Co", "Co", "Co", "Si", "Co", "Si", "Co", "Co", "Co", "Co", "Si", "Si", "Si", "Si", "Co", "Si", "Co", "Si", "Si", "Co", "Co", "Al", "Co", "Al", "Al", "Al", "Al", "P", "P", "P", "P", "P", "Al", "Al", "Al", "Al", "Al", "P", "P", "P", "P", "P", "Al", "Al", "Al", "Al", "Al", "P", "P", "P", "P", "P", "Al", "Al", "Al", "Al", "Al", "P", "P", "P", "P", "P", "Al", "Al", "Al", "Al", "Al", "P", "P", "P", "P", "P", "Al", "Al", "Al", "Al", "Al", "P", "P", "P", "P", "P", "Al", "Al", "Al", "Al", "Al", "P", "P", "P", "P", "P", "Al", "Al", "Al", "Al", "Al", "P", "P", "P", "P", "P", "Al", "Al", "Al", "Al", "Al", "Co", "Co", "Si", "Co", "Si", "Si", "Si", "Co", "Si", "Si", "Si", "Si", "Co", "Co", "Co", "Co", "Co", "Co", "Si", "Co", "Si", "Co", "Si", "Si", "Si", "Si", "Si", "Si", "Co", "Co", "Co", "Co", "Co", "Co", "Co", "Co", "Si", "Si", "Si", "Si", "Si", "Si", "Si", "Si", "Co", "Co", "Co", "Co", "Co", "Co", "Co", "Co", "Si", "Si", "Si", "Si", "Si", "Si", "Si", "Si", "Co", "Co", "Co", "Co", "Co", "Co", "Co", "Co", "Si", "Si", "Si", "Si", "Si", "Si", "Si", "Si", "Co", "Co", "Co", "Co"], "cartesian_positions_angstrom": [[2.045, 7.685, -16.225], [-3.792, 5.778, -16.223], [0.111, 3.824, -16.218], [-1.854, 9.651, -16.218], [-1.667, 2.226, -16.157], [-3.622, 8.056, -16.136], [0.287, 6.116, -16.137], [-5.554, 4.182, -16.099], [0.026, 8.639, -15.388], [-1.912, 4.774, -15.36], [-1.72, 7.124, -15.352], [-3.635, 3.278, -15.31], [0.243, 1.306, -15.303], [-5.792, 6.701, -15.266], [2.199, 5.231, -15.234], [-3.862, 10.611, -15.214], [-2.103, 1.438, -14.077], [-0.133, 5.298, -14.048], [-3.998, 7.259, -13.996], [-5.965, 3.416, -13.951], [-0.362, 2.972, -13.952], [-2.29, 8.877, -13.889], [-4.233, 4.984, -13.818], [1.64, 6.931, -13.629], [-0.382, 7.811, -13.313], [-2.027, 6.24, -13.192], [-2.253, 3.95, -13.176], [-3.962, 2.367, -13.184], [1.815, 4.39, -13.106], [-6.151, 6.031, -13.057], [-4.179, 9.702, -12.894], [-0.135, 0.492, -12.659], [-1.732, 9.528, -11.67], [-3.553, 7.686, -11.621], [-0.442, 4.014, -11.608], [-3.485, 3.974, -11.261], [-0.263, 7.688, -11.129], [-3.875, 9.848, -10.59], [0.068, 1.907, -10.546], [-3.85, 5.92, -10.084], [-3.891, 2.02, -10.006], [0.026, 5.709, -10.031], [-1.765, 1.878, -8.959], [-5.888, 5.82, -8.938], [2.09, 5.761, -8.935], [-2.068, 9.73, -8.928], [-1.928, 5.803, -8.704], [1.986, 7.704, -7.567], [-5.861, 3.904, -7.548], [-5.79, 7.729, -7.534], [-1.92, 3.787, -7.502], [-1.96, 7.812, -7.5], [0.02, 7.754, -6.174], [-3.897, 3.852, -6.171], [-3.879, 7.732, -6.133], [-0.003, 0.005, -6.135], [0.018, 3.874, -6.143], [0.0, 9.673, -4.788], [-3.869, 5.804, -4.788], [-3.869, 9.673, -4.788], [0.0, 1.935, -4.788], [0.0, 5.804, -4.788], [1.935, 5.804, -3.42], [-1.935, 1.935, -3.42], [-1.935, 5.804, -3.42], [-1.935, 9.673, -3.42], [-5.804, 5.804, -3.42], [1.935, 7.738, -2.052], [-1.935, 3.869, -2.052], [-1.935, 7.738, -2.052], [-5.804, 3.869, -2.052], [1.935, 3.869, -2.052], [-3.869, 7.738, -0.684], [0.0, 0.0, -0.684], [0.0, 3.869, -0.684], [0.0, 7.738, -0.684], [-3.869, 3.869, -0.684], [-3.869, 9.673, 0.684], [0.0, 1.935, 0.684], [0.0, 5.804, 0.684], [-3.869, 1.935, 0.684], [-3.869, 5.804, 0.684], [-1.935, 5.804, 2.052], [-1.935, 9.673, 2.052], [-5.804, 5.804, 2.052], [1.935, 5.804, 2.052], [-1.935, 1.935, 2.052], [-1.935, 7.738, 3.42], [-5.804, 3.869, 3.42], [1.935, 3.869, 3.42], [1.935, 7.738, 3.42], [-1.935, 3.869, 3.42], [0.0, 3.869, 4.788], [0.0, 7.738, 4.788], [-3.869, 3.869, 4.788], [-3.869, 7.738, 4.788], [0.0, 0.0, 4.788], [-0.083, 5.795, 6.164], [-3.804, 1.957, 6.165], [-3.857, 5.77, 6.19], [-3.869, 9.679, 6.126], [0.001, 1.944, 6.197], [1.89, 5.819, 7.416], [-1.903, 9.714, 7.44], [-5.784, 5.763, 7.542], [-1.908, 2.004, 7.617], [-1.971, 5.701, 7.638], [-1.962, 7.767, 8.762], [1.958, 3.912, 8.781], [1.952, 7.725, 8.824], [-5.856, 3.818, 8.958], [-1.882, 3.82, 9.237], [-3.851, 8.447, 9.975], [-0.03, 7.63, 10.054], [3.726, 7.485, 10.379], [-4.026, 3.676, 10.488], [0.413, 3.641, 10.536], [-1.981, 3.797, 11.852], [-3.953, 9.599, 12.018], [-0.321, 5.535, 12.024], [-5.946, 5.743, 12.059], [-2.26, 1.456, 12.067], [-4.206, 7.266, 12.143], [-6.09, 3.406, 12.183], [-0.091, 7.715, 12.25], [-2.013, 8.678, 12.712], [1.864, 6.72, 12.767], [-3.912, 4.862, 12.779], [-0.09, 2.821, 12.838], [-4.14, 2.514, 12.876], [-0.302, 0.502, 12.906], [1.606, 4.4, 12.941], [-2.214, 6.328, 13.011], [-1.801, 2.321, 14.226], [-3.73, 8.126, 14.238], [-1.611, 4.578, 14.229], [-5.66, 4.244, 14.258], [-5.511, 6.521, 14.256], [0.138, 6.175, 14.272], [-3.565, 10.392, 14.28], [0.314, 8.502, 14.322], [-3.785, 3.273, 15.074], [2.008, 5.197, 15.082], [0.078, 1.317, 15.086], [-1.856, 7.148, 15.102], [0.284, 3.683, 15.149], [-3.585, 5.634, 15.157], [2.235, 7.563, 15.171], [-1.636, 9.509, 15.174], [-0.116, 7.723, 16.448], [-3.99, 9.647, 16.438], [-2.051, 3.845, 16.425], [-5.921, 5.782, 16.433], [-0.293, 5.436, 16.481], [-4.159, 7.371, 16.481], [-2.218, 1.57, 16.487], [-6.091, 3.503, 16.49], [1.881, 6.768, 17.31], [-1.988, 8.71, 17.313], [-0.055, 2.902, 17.303], [-3.921, 4.836, 17.303], [-2.202, 6.34, 17.372], [1.665, 4.403, 17.368], [-4.131, 2.474, 17.376], [-0.264, 0.536, 17.374], [0.138, 6.185, 18.64], [-3.73, 8.118, 18.641], [-1.795, 2.319, 18.642], [-5.662, 4.251, 18.642], [-1.626, 4.594, 18.693], [-5.492, 6.528, 18.693], [0.311, 8.465, 18.699], [-3.558, 10.396, 18.698], [-1.861, 7.13, 19.527], [2.009, 5.194, 19.52], [-3.795, 3.261, 19.529], [0.074, 1.328, 19.519], [0.288, 3.692, 19.571], [-3.578, 5.623, 19.576], [2.223, 7.559, 19.574], [-1.643, 9.494, 19.579], [-0.121, 7.718, 20.844], [-3.983, 9.643, 20.843], [-2.055, 3.849, 20.846], [-5.922, 5.778, 20.839], [-0.293, 5.436, 20.912], [-4.149, 7.365, 20.91], [-2.228, 1.57, 20.912], [-6.084, 3.496, 20.91], [1.88, 6.763, 21.721], [-1.975, 8.708, 21.75], [-0.057, 2.903, 21.729], [-3.912, 4.832, 21.741], [-2.195, 6.342, 21.793], [1.67, 4.399, 21.77], [-4.135, 2.471, 21.806], [-0.266, 0.531, 21.757]]}, "structure_relaxed_in_r2scan": {"lattice_angstrom": [[3.869, 7.738, 0.0], [-7.738, 3.869, 0.0], [3.897, 0.414, 39.285]], "species": ["Co", "Co", "Co", "Co", "Si", "Si", "Si", "Si", "Si", "Si", "Co", "Co", "Co", "Si", "Co", "Si", "Co", "Co", "Co", "Co", "Si", "Si", "Si", "Si", "Co", "Si", "Co", "Si", "Si", "Co", "Co", "Al", "Co", "Al", "Al", "Al", "Al", "P", "P", "P", "P", "P", "Al", "Al", "Al", "Al", "Al", "P", "P", "P", "P", "P", "Al", "Al", "Al", "Al", "Al", "P", "P", "P", "P", "P", "Al", "Al", "Al", "Al", "Al", "P", "P", "P", "P", "P", "Al", "Al", "Al", "Al", "Al", "P", "P", "P", "P", "P", "Al", "Al", "Al", "Al", "Al", "P", "P", "P", "P", "P", "Al", "Al", "Al", "Al", "Al", "P", "P", "P", "P", "P", "Al", "Al", "Al", "Al", "Al", "P", "P", "P", "P", "P", "Al", "Al", "Al", "Al", "Al", "Co", "Co", "Si", "Co", "Si", "Si", "Si", "Co", "Si", "Si", "Si", "Si", "Co", "Co", "Co", "Co", "Co", "Co", "Si", "Co", "Si", "Co", "Si", "Si", "Si", "Si", "Si", "Si", "Co", "Co", "Co", "Co", "Co", "Co", "Co", "Co", "Si", "Si", "Si", "Si", "Si", "Si", "Si", "Si", "Co", "Co", "Co", "Co", "Co", "Co", "Co", "Co", "Si", "Si", "Si", "Si", "Si", "Si", "Si", "Si", "Co", "Co", "Co", "Co", "Co", "Co", "Co", "Co", "Si", "Si", "Si", "Si", "Si", "Si", "Si", "Si", "Co", "Co", "Co", "Co"], "cartesian_positions_angstrom": [[2.066, 7.688, -16.207], [-3.772, 5.78, -16.215], [0.127, 3.832, -16.214], [-1.837, 9.658, -16.209], [-1.643, 2.236, -16.172], [-3.6, 8.061, -16.15], [0.308, 6.125, -16.145], [-5.536, 4.186, -16.117], [0.041, 8.644, -15.394], [-1.889, 4.775, -15.362], [-1.706, 7.121, -15.333], [-3.609, 3.284, -15.305], [0.26, 1.302, -15.3], [-5.774, 6.708, -15.283], [2.229, 5.235, -15.225], [-3.834, 10.617, -15.221], [-2.089, 1.451, -14.082], [-0.112, 5.312, -14.041], [-3.977, 7.26, -13.991], [-5.936, 3.428, -13.947], [-0.341, 2.994, -13.969], [-2.286, 8.891, -13.899], [-4.212, 4.993, -13.828], [1.652, 6.946, -13.67], [-0.372, 7.803, -13.33], [-2.012, 6.24, -13.179], [-2.24, 3.94, -13.173], [-3.964, 2.365, -13.2], [1.83, 4.387, -13.127], [-6.124, 6.029, -13.101], [-4.178, 9.722, -12.896], [-0.118, 0.521, -12.707], [-1.717, 9.538, -11.648], [-3.563, 7.676, -11.624], [-0.44, 3.996, -11.604], [-3.509, 3.97, -11.273], [-0.312, 7.656, -11.143], [-3.866, 9.847, -10.609], [0.029, 1.889, -10.529], [-3.87, 5.914, -10.076], [-3.907, 2.01, -10.015], [0.016, 5.696, -10.011], [-1.785, 1.87, -8.964], [-5.917, 5.819, -8.943], [2.096, 5.756, -8.94], [-2.068, 9.73, -8.933], [-1.946, 5.799, -8.706], [1.974, 7.7, -7.564], [-5.865, 3.9, -7.541], [-5.798, 7.727, -7.53], [-1.932, 3.781, -7.504], [-1.966, 7.811, -7.499], [0.015, 7.752, -6.183], [-3.898, 3.851, -6.178], [-3.887, 7.73, -6.142], [-0.013, 0.004, -6.144], [0.008, 3.875, -6.155], [0.0, 9.673, -4.788], [-3.869, 5.804, -4.788], [-3.869, 9.673, -4.788], [0.0, 1.935, -4.788], [0.0, 5.804, -4.788], [1.935, 5.804, -3.42], [-1.935, 1.935, -3.42], [-1.935, 5.804, -3.42], [-1.935, 9.673, -3.42], [-5.804, 5.804, -3.42], [1.935, 7.738, -2.052], [-1.935, 3.869, -2.052], [-1.935, 7.738, -2.052], [-5.804, 3.869, -2.052], [1.935, 3.869, -2.052], [-3.869, 7.738, -0.684], [0.0, 0.0, -0.684], [0.0, 3.869, -0.684], [0.0, 7.738, -0.684], [-3.869, 3.869, -0.684], [-3.869, 9.673, 0.684], [0.0, 1.935, 0.684], [0.0, 5.804, 0.684], [-3.869, 1.935, 0.684], [-3.869, 5.804, 0.684], [-1.935, 5.804, 2.052], [-1.935, 9.673, 2.052], [-5.804, 5.804, 2.052], [1.935, 5.804, 2.052], [-1.935, 1.935, 2.052], [-1.935, 7.738, 3.42], [-5.804, 3.869, 3.42], [1.935, 3.869, 3.42], [1.935, 7.738, 3.42], [-1.935, 3.869, 3.42], [0.0, 3.869, 4.788], [0.0, 7.738, 4.788], [-3.869, 3.869, 4.788], [-3.869, 7.738, 4.788], [0.0, 0.0, 4.788], [-0.085, 5.796, 6.156], [-3.803, 1.954, 6.156], [-3.856, 5.771, 6.183], [-3.864, 9.676, 6.127], [-0.0, 1.94, 6.191], [1.889, 5.803, 7.415], [-1.894, 9.714, 7.448], [-5.785, 5.76, 7.547], [-1.912, 1.992, 7.621], [-1.972, 5.699, 7.642], [-1.962, 7.768, 8.766], [1.948, 3.897, 8.787], [1.952, 7.707, 8.816], [-5.851, 3.825, 8.965], [-1.88, 3.805, 9.222], [-3.865, 8.42, 9.985], [-0.025, 7.576, 10.056], [3.728, 7.455, 10.383], [-4.008, 3.698, 10.493], [0.352, 3.682, 10.512], [-1.99, 3.775, 11.848], [-3.957, 9.582, 12.025], [-0.296, 5.545, 12.003], [-5.93, 5.738, 12.033], [-2.27, 1.464, 12.074], [-4.2, 7.248, 12.142], [-6.08, 3.404, 12.192], [-0.087, 7.732, 12.244], [-2.003, 8.69, 12.75], [1.868, 6.725, 12.784], [-3.895, 4.865, 12.776], [-0.076, 2.825, 12.817], [-4.142, 2.515, 12.884], [-0.296, 0.5, 12.843], [1.618, 4.401, 12.917], [-2.204, 6.336, 12.982], [-1.814, 2.33, 14.189], [-3.736, 8.129, 14.214], [-1.606, 4.589, 14.217], [-5.672, 4.26, 14.237], [-5.514, 6.53, 14.253], [0.134, 6.18, 14.258], [-3.574, 10.404, 14.281], [0.31, 8.503, 14.322], [-3.792, 3.28, 15.077], [2.011, 5.198, 15.078], [0.068, 1.325, 15.073], [-1.853, 7.15, 15.09], [0.285, 3.683, 15.112], [-3.587, 5.637, 15.132], [2.232, 7.557, 15.144], [-1.643, 9.509, 15.151], [-0.105, 7.728, 16.444], [-3.979, 9.651, 16.441], [-2.04, 3.853, 16.421], [-5.913, 5.788, 16.427], [-0.292, 5.436, 16.48], [-4.159, 7.374, 16.485], [-2.217, 1.577, 16.481], [-6.095, 3.508, 16.488], [1.882, 6.771, 17.307], [-1.987, 8.714, 17.312], [-0.053, 2.906, 17.298], [-3.919, 4.84, 17.3], [-2.207, 6.352, 17.348], [1.66, 4.413, 17.348], [-4.136, 2.486, 17.352], [-0.274, 0.55, 17.35], [0.129, 6.187, 18.645], [-3.739, 8.119, 18.648], [-1.804, 2.32, 18.644], [-5.672, 4.253, 18.646], [-1.627, 4.599, 18.694], [-5.494, 6.532, 18.695], [0.311, 8.469, 18.697], [-3.559, 10.402, 18.699], [-1.86, 7.132, 19.523], [2.009, 5.196, 19.52], [-3.794, 3.263, 19.525], [0.075, 1.33, 19.519], [0.29, 3.688, 19.563], [-3.574, 5.619, 19.569], [2.226, 7.557, 19.567], [-1.638, 9.492, 19.569], [-0.111, 7.723, 20.86], [-3.97, 9.65, 20.861], [-2.046, 3.852, 20.861], [-5.908, 5.782, 20.857], [-0.296, 5.44, 20.913], [-4.153, 7.372, 20.911], [-2.231, 1.576, 20.916], [-6.086, 3.502, 20.916], [1.882, 6.766, 21.724], [-1.978, 8.712, 21.746], [-0.06, 2.902, 21.725], [-3.912, 4.837, 21.744], [-2.198, 6.355, 21.794], [1.658, 4.411, 21.773], [-4.143, 2.484, 21.807], [-0.272, 0.54, 21.762]]}}, {"contact_face": "(100)", "contact_strains_percent": [-1.3, -1.3], "area_angstrom2": 74.9, "formula": "Al45Co58P40Si56", "electron_barrier_eV": 0.71, "hole_barrier_eV": 1.55, "interface_energy_J_per_m2": 2.03, "depth_of_the_deepest_atom_whose_bonding_differs_from_the_bulks_angstrom": 4.1, "k_mesh": [4, 4, 1], "largest_force_eV_per_angstrom": 0.081, "relaxation_settled": true, "thickest_mixed_layer_angstrom": 0.1, "contact_atoms": 114, "contact_atoms_over_3.6_angstrom_from_the_semiconductors": 81, "structure_from_the_learned_potential": {"lattice_angstrom": [[3.869, 7.738, 0.0], [-7.738, 3.869, 0.0], [0.499, 0.774, 39.357]], "species": ["Co", "Co", "Co", "Co", "Si", "Si", "Si", "Si", "Si", "Co", "Co", "Si", "Si", "Si", "Co", "Co", "Co", "Co", "Co", "Co", "Si", "Si", "Si", "Si", "Co", "Si", "Si", "Si", "Co", "Si", "Co", "Co", "Co", "Al", "Al", "Al", "Al", "Al", "P", "P", "P", "P", "P", "Al", "Al", "Al", "Al", "Al", "P", "P", "P", "P", "P", "Al", "Al", "Al", "Al", "Al", "P", "P", "P", "P", "P", "Al", "Al", "Al", "Al", "Al", "P", "P", "P", "P", "P", "Al", "Al", "Al", "Al", "Al", "P", "P", "P", "P", "P", "Al", "Al", "Al", "Al", "Al", "P", "P", "P", "P", "P", "Al", "Al", "Al", "Al", "Al", "P", "P", "P", "P", "P", "Al", "Al", "Al", "Al", "Al", "P", "P", "P", "P", "P", "Al", "Al", "Al", "Al", "Co", "Al", "Co", "Si", "Si", "Co", "Co", "Si", "Co", "Si", "Si", "Si", "Si", "Si", "Co", "Co", "Co", "Co", "Co", "Co", "Si", "Co", "Si", "Co", "Si", "Si", "Si", "Si", "Si", "Si", "Co", "Co", "Co", "Co", "Co", "Co", "Co", "Co", "Si", "Si", "Si", "Si", "Si", "Si", "Si", "Si", "Co", "Co", "Co", "Co", "Co", "Co", "Co", "Co", "Si", "Si", "Si", "Si", "Si", "Si", "Si", "Si", "Co", "Co", "Co", "Co", "Co", "Co", "Co", "Co", "Si", "Si", "Si", "Si", "Si", "Si", "Si", "Si", "Co", "Co", "Co", "Co"], "cartesian_positions_angstrom": [[-3.923, 5.141, -16.515], [-1.978, 9.02, -16.504], [1.897, 7.091, -16.484], [-0.043, 3.215, -16.478], [-1.634, 4.977, -16.43], [0.294, 8.849, -16.417], [-3.557, 10.789, -16.408], [-5.499, 6.924, -16.405], [-2.98, 7.159, -15.638], [-2.543, 3.06, -15.605], [-4.496, 8.897, -15.596], [-1.04, 1.342, -15.591], [-4.905, 3.274, -15.581], [0.871, 5.225, -15.577], [-6.399, 5.005, -15.57], [-0.601, 6.94, -15.542], [-2.408, 5.396, -14.349], [-0.497, 9.232, -14.268], [1.427, 3.516, -14.262], [3.436, 7.325, -14.223], [1.164, 7.484, -14.194], [-4.673, 5.549, -14.068], [-2.756, 9.45, -14.071], [-0.878, 3.691, -14.056], [-3.851, 7.535, -13.521], [0.476, 1.595, -13.502], [-3.325, 3.397, -13.464], [2.437, 5.406, -13.414], [-1.838, 1.648, -13.411], [-1.617, 7.304, -13.382], [-5.687, 3.667, -13.36], [0.08, 5.667, -13.22], [-5.643, 5.971, -11.972], [0.315, 8.14, -11.911], [0.538, 3.825, -11.747], [-3.63, 11.451, -11.733], [-4.534, 3.766, -11.334], [-4.024, 7.752, -11.323], [0.079, 5.918, -10.595], [0.079, 1.887, -10.349], [-3.937, 5.721, -10.148], [-3.845, 9.725, -10.128], [-0.043, 9.627, -10.113], [-1.82, 5.795, -9.062], [1.872, 5.857, -8.946], [-1.881, 1.972, -8.917], [-5.856, 5.797, -8.796], [-1.943, 9.624, -8.733], [-1.885, 3.913, -7.588], [1.926, 7.769, -7.547], [1.907, 3.926, -7.542], [-1.938, 7.634, -7.524], [-5.81, 3.858, -7.45], [-0.001, 7.737, -6.15], [-3.832, 3.879, -6.159], [-3.888, 7.729, -6.16], [-0.023, -0.006, -6.133], [0.004, 3.879, -6.148], [0.0, 9.673, -4.788], [-3.869, 5.804, -4.788], [-3.869, 9.673, -4.788], [0.0, 1.935, -4.788], [0.0, 5.804, -4.788], [1.935, 5.804, -3.42], [-1.935, 1.935, -3.42], [-1.935, 5.804, -3.42], [-1.935, 9.673, -3.42], [-5.804, 5.804, -3.42], [1.935, 7.738, -2.052], [-1.935, 3.869, -2.052], [-1.935, 7.738, -2.052], [-5.804, 3.869, -2.052], [1.935, 3.869, -2.052], [-3.869, 7.738, -0.684], [0.0, 0.0, -0.684], [0.0, 3.869, -0.684], [0.0, 7.738, -0.684], [-3.869, 3.869, -0.684], [-3.869, 9.673, 0.684], [0.0, 1.935, 0.684], [0.0, 5.804, 0.684], [-3.869, 1.935, 0.684], [-3.869, 5.804, 0.684], [-1.935, 5.804, 2.052], [-1.935, 9.673, 2.052], [-5.804, 5.804, 2.052], [1.935, 5.804, 2.052], [-1.935, 1.935, 2.052], [-1.935, 7.738, 3.42], [-5.804, 3.869, 3.42], [1.935, 3.869, 3.42], [1.935, 7.738, 3.42], [-1.935, 3.869, 3.42], [0.0, 3.869, 4.788], [0.0, 7.738, 4.788], [-3.869, 3.869, 4.788], [-3.869, 7.738, 4.788], [0.0, 0.0, 4.788], [-0.004, 5.776, 6.153], [-3.896, 1.932, 6.108], [-3.826, 5.824, 6.202], [-3.941, 9.654, 6.197], [0.043, 1.968, 6.175], [-1.956, 1.921, 7.432], [-1.952, 9.606, 7.465], [-1.872, 5.715, 7.57], [-5.756, 5.966, 7.574], [1.846, 5.683, 7.599], [-5.732, 3.937, 8.674], [1.823, 7.708, 8.771], [-1.91, 7.693, 8.894], [-1.914, 3.742, 8.932], [-5.748, 7.779, 9.266], [-3.846, 11.293, 9.854], [-0.064, 8.362, 10.134], [-3.954, 3.848, 10.216], [-3.654, 8.477, 10.288], [-5.906, 5.663, 10.379], [-0.429, 2.526, 10.448], [1.889, 4.187, 11.64], [-4.176, 6.277, 11.782], [-2.322, 10.219, 11.806], [-3.879, 2.237, 11.897], [-1.91, 6.217, 11.917], [-0.4, 4.568, 11.922], [0.019, 0.457, 11.98], [1.657, 8.35, 11.987], [2.91, 6.145, 12.521], [-2.833, 4.199, 12.611], [1.093, 2.284, 12.638], [-0.945, 8.067, 12.683], [-3.332, 8.271, 12.719], [-5.206, 4.377, 12.742], [0.632, 6.388, 12.767], [-1.318, 2.544, 12.808], [0.464, 4.002, 14.033], [-3.452, 5.933, 14.03], [-5.03, 7.693, 14.039], [-1.505, 9.794, 14.056], [-1.153, 5.777, 14.073], [2.393, 7.873, 14.103], [-3.08, 1.896, 14.101], [-6.938, 3.805, 14.098], [-4.408, 4.053, 14.885], [-2.493, 7.915, 14.888], [1.404, 5.992, 14.898], [-0.527, 2.134, 14.928], [-3.982, 9.634, 14.965], [-5.912, 5.78, 14.967], [-2.039, 3.86, 14.974], [-0.111, 7.71, 14.981], [1.98, 4.252, 16.239], [0.056, 0.379, 16.256], [-1.892, 6.187, 16.242], [-3.824, 2.32, 16.253], [-0.295, 4.428, 16.294], [1.638, 8.296, 16.305], [-4.169, 6.358, 16.284], [-2.235, 10.221, 16.292], [1.042, 2.256, 17.119], [2.972, 6.12, 17.114], [-2.834, 4.191, 17.118], [-0.901, 8.056, 17.12], [0.605, 6.336, 17.182], [-1.326, 2.473, 17.187], [-3.266, 8.267, 17.177], [-5.199, 4.402, 17.177], [0.452, 3.994, 18.451], [2.387, 7.861, 18.452], [-3.419, 5.928, 18.448], [-1.484, 9.797, 18.45], [-1.139, 5.757, 18.505], [-3.073, 1.888, 18.506], [-5.01, 7.694, 18.504], [-6.942, 3.823, 18.507], [1.395, 5.992, 19.334], [-0.537, 2.124, 19.336], [-2.474, 7.926, 19.329], [-4.409, 4.058, 19.331], [-2.041, 3.843, 19.386], [-0.107, 7.712, 19.384], [-5.913, 5.78, 19.385], [-3.979, 9.648, 19.385], [1.98, 4.251, 20.659], [0.047, 0.383, 20.66], [-1.884, 6.184, 20.654], [-3.82, 2.312, 20.654], [-0.296, 4.417, 20.728], [1.638, 8.287, 20.722], [-4.169, 6.355, 20.714], [-2.232, 10.226, 20.716], [1.042, 2.252, 21.55], [2.969, 6.12, 21.544], [-2.834, 4.179, 21.537], [-0.895, 8.053, 21.543], [0.606, 6.336, 21.597], [-1.323, 2.459, 21.597], [-3.265, 8.27, 21.578], [-5.198, 4.398, 21.589]]}, "structure_relaxed_in_r2scan": {"lattice_angstrom": [[3.869, 7.738, 0.0], [-7.738, 3.869, 0.0], [0.497, 0.787, 39.375]], "species": ["Co", "Co", "Co", "Co", "Si", "Si", "Si", "Si", "Si", "Co", "Co", "Si", "Si", "Si", "Co", "Co", "Co", "Co", "Co", "Co", "Si", "Si", "Si", "Si", "Co", "Si", "Si", "Si", "Co", "Si", "Co", "Co", "Co", "Al", "Al", "Al", "Al", "Al", "P", "P", "P", "P", "P", "Al", "Al", "Al", "Al", "Al", "P", "P", "P", "P", "P", "Al", "Al", "Al", "Al", "Al", "P", "P", "P", "P", "P", "Al", "Al", "Al", "Al", "Al", "P", "P", "P", "P", "P", "Al", "Al", "Al", "Al", "Al", "P", "P", "P", "P", "P", "Al", "Al", "Al", "Al", "Al", "P", "P", "P", "P", "P", "Al", "Al", "Al", "Al", "Al", "P", "P", "P", "P", "P", "Al", "Al", "Al", "Al", "Al", "P", "P", "P", "P", "P", "Al", "Al", "Al", "Al", "Co", "Al", "Co", "Si", "Si", "Co", "Co", "Si", "Co", "Si", "Si", "Si", "Si", "Si", "Co", "Co", "Co", "Co", "Co", "Co", "Si", "Co", "Si", "Co", "Si", "Si", "Si", "Si", "Si", "Si", "Co", "Co", "Co", "Co", "Co", "Co", "Co", "Co", "Si", "Si", "Si", "Si", "Si", "Si", "Si", "Si", "Co", "Co", "Co", "Co", "Co", "Co", "Co", "Co", "Si", "Si", "Si", "Si", "Si", "Si", "Si", "Si", "Co", "Co", "Co", "Co", "Co", "Co", "Co", "Co", "Si", "Si", "Si", "Si", "Si", "Si", "Si", "Si", "Co", "Co", "Co", "Co"], "cartesian_positions_angstrom": [[-3.929, 5.146, -16.502], [-1.978, 9.016, -16.481], [1.895, 7.09, -16.472], [-0.046, 3.213, -16.47], [-1.635, 4.969, -16.43], [0.296, 8.84, -16.408], [-3.551, 10.779, -16.422], [-5.5, 6.917, -16.405], [-2.987, 7.153, -15.642], [-2.548, 3.05, -15.598], [-4.501, 8.889, -15.601], [-1.044, 1.338, -15.601], [-4.899, 3.273, -15.579], [0.881, 5.211, -15.602], [-6.4, 4.995, -15.564], [-0.604, 6.913, -15.525], [-2.412, 5.402, -14.334], [-0.501, 9.217, -14.24], [1.411, 3.527, -14.241], [3.451, 7.313, -14.226], [1.18, 7.477, -14.198], [-4.673, 5.542, -14.062], [-2.754, 9.437, -14.09], [-0.876, 3.702, -14.059], [-3.855, 7.533, -13.512], [0.473, 1.607, -13.525], [-3.296, 3.383, -13.454], [2.44, 5.412, -13.429], [-1.826, 1.636, -13.406], [-1.621, 7.327, -13.398], [-5.694, 3.665, -13.374], [0.075, 5.704, -13.175], [-5.671, 5.951, -11.95], [0.339, 8.162, -11.918], [0.562, 3.838, -11.735], [-3.628, 11.487, -11.732], [-4.511, 3.762, -11.358], [-4.084, 7.749, -11.32], [0.078, 5.932, -10.608], [0.074, 1.897, -10.337], [-3.942, 5.714, -10.147], [-3.844, 9.728, -10.138], [-0.046, 9.628, -10.11], [-1.83, 5.795, -9.078], [1.872, 5.862, -8.974], [-1.881, 1.981, -8.928], [-5.856, 5.803, -8.79], [-1.945, 9.616, -8.742], [-1.885, 3.918, -7.584], [1.922, 7.768, -7.557], [1.908, 3.936, -7.542], [-1.939, 7.628, -7.524], [-5.81, 3.855, -7.451], [0.0, 7.738, -6.163], [-3.83, 3.878, -6.169], [-3.886, 7.73, -6.169], [-0.029, -0.008, -6.146], [0.002, 3.879, -6.157], [0.0, 9.673, -4.788], [-3.869, 5.804, -4.788], [-3.869, 9.673, -4.788], [0.0, 1.935, -4.788], [0.0, 5.804, -4.788], [1.935, 5.804, -3.42], [-1.935, 1.935, -3.42], [-1.935, 5.804, -3.42], [-1.935, 9.673, -3.42], [-5.804, 5.804, -3.42], [1.935, 7.738, -2.052], [-1.935, 3.869, -2.052], [-1.935, 7.738, -2.052], [-5.804, 3.869, -2.052], [1.935, 3.869, -2.052], [-3.869, 7.738, -0.684], [0.0, 0.0, -0.684], [0.0, 3.869, -0.684], [0.0, 7.738, -0.684], [-3.869, 3.869, -0.684], [-3.869, 9.673, 0.684], [0.0, 1.935, 0.684], [0.0, 5.804, 0.684], [-3.869, 1.935, 0.684], [-3.869, 5.804, 0.684], [-1.935, 5.804, 2.052], [-1.935, 9.673, 2.052], [-5.804, 5.804, 2.052], [1.935, 5.804, 2.052], [-1.935, 1.935, 2.052], [-1.935, 7.738, 3.42], [-5.804, 3.869, 3.42], [1.935, 3.869, 3.42], [1.935, 7.738, 3.42], [-1.935, 3.869, 3.42], [0.0, 3.869, 4.788], [0.0, 7.738, 4.788], [-3.869, 3.869, 4.788], [-3.869, 7.738, 4.788], [0.0, 0.0, 4.788], [-0.002, 5.774, 6.144], [-3.881, 1.928, 6.099], [-3.824, 5.822, 6.189], [-3.937, 9.653, 6.192], [0.049, 1.963, 6.172], [-1.95, 1.917, 7.442], [-1.939, 9.609, 7.453], [-1.87, 5.703, 7.568], [-5.748, 5.961, 7.577], [1.845, 5.667, 7.605], [-5.702, 3.925, 8.65], [1.82, 7.695, 8.77], [-1.886, 7.692, 8.86], [-1.917, 3.746, 8.934], [-5.736, 7.766, 9.269], [-3.828, 11.3, 9.837], [-0.071, 8.327, 10.159], [-3.95, 3.842, 10.22], [-3.626, 8.435, 10.272], [-5.896, 5.65, 10.375], [-0.409, 2.536, 10.448], [1.854, 4.176, 11.598], [-4.176, 6.263, 11.795], [-2.351, 10.222, 11.802], [-3.88, 2.237, 11.895], [-1.913, 6.217, 11.923], [-0.411, 4.573, 11.927], [0.017, 0.451, 11.968], [1.663, 8.353, 12.001], [2.908, 6.14, 12.567], [-2.821, 4.206, 12.621], [1.081, 2.284, 12.657], [-0.956, 8.066, 12.682], [-3.351, 8.274, 12.691], [-5.21, 4.378, 12.728], [0.633, 6.405, 12.737], [-1.308, 2.544, 12.795], [0.465, 4.027, 14.024], [-3.45, 5.958, 14.025], [-5.027, 7.703, 14.054], [-1.512, 9.815, 14.024], [-1.148, 5.793, 14.084], [2.389, 7.883, 14.096], [-3.084, 1.902, 14.1], [-6.945, 3.821, 14.102], [-4.403, 4.064, 14.888], [-2.49, 7.93, 14.893], [1.395, 6.0, 14.898], [-0.523, 2.144, 14.928], [-3.992, 9.643, 14.949], [-5.916, 5.79, 14.951], [-2.042, 3.87, 14.953], [-0.124, 7.719, 14.973], [1.977, 4.247, 16.247], [0.054, 0.376, 16.262], [-1.891, 6.181, 16.252], [-3.826, 2.32, 16.252], [-0.299, 4.433, 16.304], [1.635, 8.303, 16.312], [-4.169, 6.364, 16.294], [-2.236, 10.228, 16.298], [1.038, 2.258, 17.126], [2.968, 6.125, 17.12], [-2.835, 4.195, 17.124], [-0.904, 8.062, 17.125], [0.611, 6.346, 17.171], [-1.32, 2.483, 17.176], [-3.26, 8.28, 17.166], [-5.189, 4.413, 17.166], [0.45, 4.012, 18.465], [2.385, 7.878, 18.467], [-3.423, 5.946, 18.464], [-1.486, 9.814, 18.466], [-1.143, 5.764, 18.515], [-3.076, 1.895, 18.515], [-5.01, 7.7, 18.514], [-6.943, 3.828, 18.514], [1.395, 5.999, 19.339], [-0.537, 2.131, 19.341], [-2.474, 7.933, 19.335], [-4.408, 4.063, 19.337], [-2.05, 3.844, 19.388], [-0.117, 7.714, 19.384], [-5.92, 5.779, 19.384], [-3.987, 9.648, 19.386], [1.981, 4.249, 20.68], [0.047, 0.379, 20.681], [-1.887, 6.181, 20.681], [-3.823, 2.308, 20.684], [-0.296, 4.425, 20.737], [1.637, 8.297, 20.729], [-4.17, 6.363, 20.726], [-2.231, 10.233, 20.728], [1.038, 2.259, 21.554], [2.966, 6.129, 21.547], [-2.836, 4.185, 21.55], [-0.899, 8.059, 21.552], [0.613, 6.35, 21.601], [-1.319, 2.468, 21.6], [-3.259, 8.282, 21.586], [-5.189, 4.409, 21.599]]}}], "notes_on_the_results": {"notes": ["the search could add or remove atoms at the chemical potentials given, as if from a reservoir, and the interface energy includes what that gained; had the two crystals been their only source, with pure elements left over, the same cells would give 2.51 J/m², or less if those elements reacted in turn"]}, "run_times": ["structure search with the learned potential PET-MAD, 2 runs (197 to 199 atoms): 881 to 1,237 s each on 16 vCPUs (AMD EPYC, Intel Xeon).", "r²SCAN relaxation in our DFT code, 2 runs (197 to 199 atoms): 231 to 356 s each on 16 vCPUs (AMD EPYC, Intel Xeon).", "r²SCAN single point in our DFT code (197 atoms): 2,641 s on 16 vCPUs (AMD EPYC).", "r²SCAN single point in our DFT code (199 atoms): 278 s on 16 vCPUs (AMD EPYC)."]}